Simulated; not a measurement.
{"formula": "MnPtCuZn", "space_group": "F-43m", "property": "orbital make-up of the electronic states", "method": {"name": "r²SCAN, with Löwdin's projections of the states", "program": "our DFT code", "known_error": "In our tests on 61 crystals, our DFT code and VASP agreed within 0.05 eV on a centre and 1 point on a share nine times in ten, but another choice of orbitals often changes a share by 10 to 60% of itself, and typically moves a centre by 0.1 eV, or by 0.3 for an early metal's d and 0.7 for a metal's p."}, "notes": ["Our DFT code projects the states on free atoms' orbitals, made orthogonal by Löwdin's method, and our own script averages over energy, so counts and shares are approximate.", "A shell's centre is the mean energy of the middle 80% of its filled states, over all its element's atoms, and its marks are the means around their 10% and 90% points. Its count includes its share of the bonds, so a formally empty shell has one too.", "In our tests against measurement (in arXiv:1505.05245 and arXiv:2007.11150), r²SCAN put the d states of Zn and Cd 1.6 to 3.2 eV too high.", "Energies are from the Fermi level, and states are counted down to −12 eV, or −17 for Zn 3d. A shell may have gaps between its marks, so its centre is a mean and needn't be a level. Weight in a distant band can pull a mark far out, and the centre too.", "Densities of states are of both spins, and are converged to about 5%, except beside narrow peaks and in dips. Those at the Fermi level are averaged over about 0.1 eV, so beside a steep edge they take in its tail.", "These states are calculated without spin–orbit coupling, which would split Pt 5d.", "The remaining notes are on the crystal's structure and ground state.", "r²SCAN can give a metal moments that are too large, or that the real one lacks, and can choose the wrong order."], "caution": "Some of these results are doubtful; see the notes after them.", "values": {"filled_shells": {"Mn 3d": {"electrons_per_atom": 5.5, "centre_eV": -3.25, "lower_mark_eV": -5.1, "upper_mark_eV": -1.5}, "Pt 5d": {"electrons_per_atom": 9.2, "centre_eV": -3.74, "lower_mark_eV": -5.8, "upper_mark_eV": -1.9}, "Cu 3d": {"electrons_per_atom": 9.8, "centre_eV": -3.09, "lower_mark_eV": -4.4, "upper_mark_eV": -2.1}, "Zn 3d": {"electrons_per_atom": 10.0, "centre_eV": -7.48, "lower_mark_eV": -7.7, "upper_mark_eV": -6.6}}, "states_at_the_fermi_level_per_eV_per_atom": 0.32, "mean_states_per_eV_per_atom_in_ranges_from_the_fermi_level": {"−1.5 to 0 eV": 0.38, "−0.3 to 0 eV": 0.36, "0 to 0.3 eV": 0.3, "0 to 1.5 eV": 0.42}, "shares_at_the_fermi_level_percent": {"Mn 3d": 24, "Pt 5d": 15, "Cu 3d": 6, "the rest": 54}, "states_at_the_fermi_level_per_eV_per_atom_of_its_element": {"Mn 3d": 0.32, "Pt 5d": 0.19, "Cu 3d": 0.083, "Zn 3d": 0.006}}, "structure": {"cell": {"a": 6.049}, "sites": [["Mn", "4a", 0, 0, 0], ["Pt", "4c", 0.25, 0.25, 0.25], ["Cu", "4d", 0.75, 0.75, 0.75], ["Zn", "4b", 0.5, 0.5, 0.5]], "relaxed_in": "r²SCAN", "starting_structure": "a calculated one from the Open Quantum Materials Database"}, "ground_state": {"method": "r²SCAN", "program": "our DFT code", "energy_above_hull_meV_per_atom": 45, "magnetic_order": "antiferromagnetic"}, "notes_on_the_results": {"notes": ["Within 1.5 eV of the Fermi level the density of states, per eV and atom and averaged over about 0.1 eV, is highest (0.73) at +1.30 eV. Within 1.5 eV of the Fermi level it is lowest (0.29) at +0.25 eV.", "The rest of the states lies in shells that aren't named, such as most elements' outer s, or in no orbital, as between the atoms. At the Fermi level it is so large that the named shells are a poor description. Most metals' empty p shells aren't projected on, so their neighbours' counts and shares take in part of that weight.", "The remaining notes are on the crystal's structure and ground state.", "In its magnetic order, a distortion shifts atoms by up to 0.02 Å, which is averaged out in the structure that is given."]}, "run_times": {"this_property": ["Our DFT code, r²SCAN single point with density of states (8 atoms, 10×10×10 k-mesh, 18×18×18 k-mesh for the density of states, spin-polarised): 56 s on 16 vCPUs (AMD EPYC)."]}}